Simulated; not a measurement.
{"formula": "Mg5CdS6", "space_group": "C2/m", "property": "point defect", "of": {"defect": "Li on Mg's site", "site": ["Mg", "4g", 0, 0.3349, 0]}, "method": {"name": "r²SCAN supercell at one k-point, searched from several starting structures in PBEsol, corrected for its size, and set against HSE06's band edges", "program": "VASP 6.6.1, with our DFT code for the band edges and the permittivity, and pydefect 0.10.1 for the correction", "known_error": "Twenty-four acceptors' levels were 0.26 eV from measured ones on average, and mostly too deep; formation energies were 0.5 eV off for Schottky and Frenkel pairs, nearly all in halides, and a like calculation of neutral oxygen vacancies was 0.8 eV off."}, "notes": ["The remaining notes are on the crystal's structure and ground state.", "The gap in r²SCAN is typically 20 to 30% too narrow, by our tests."], "caution": "Some of these results are doubtful; see the notes after them.", "values": {"host_band_gap_eV": 3.06, "stable_charges": [1, -1], "further_charges_may_be_stable": true, "transition_levels": [{"charges": "+1/-1", "above_valence_band_eV": 0.19, "below_conduction_band_eV": 2.87}], "formation_energy_with_fermi_level_at_valence_band_top_eV": {"+1": 0.85, "-1": 1.24}, "formation_energy_with_fermi_level_in_mid_gap_eV": -0.3, "growth_for_these_energies": {"favours_the_defect": "most", "chemical_potentials_from_elements_at_0_K_eV": {"Li": -2.27, "Mg": -3.35}, "in_equilibrium_with": ["the phases into which the crystal would decompose, in its place", "elemental S", "solid MgS from the Materials Project", "solid Li₂S from the Materials Project"]}}, "structure": {"cell": {"a": 6.436, "b": 11.143, "c": 6.434, "beta": 109.52}, "sites": [["Mg", "2a", 0, 0, 0], ["Mg", "4g", 0, 0.3349, 0], ["Mg", "4h", 0, 0.1674, 0.5], ["Cd", "2d", 0, 0.5, 0.5], ["S", "4i", 0.244, 0, 0.7561], ["S", "8j", 0.2448, 0.1704, 0.2466]], "relaxed_in": "r²SCAN", "starting_structure": "a calculated one from the Alexandria database"}, "ground_state": {"method": "r²SCAN", "program": "our DFT code", "energy_above_hull_meV_per_atom": 26, "magnetic_order": "none"}, "notes_on_the_results": {"notes": ["Charges from +1 to −1 were calculated, in a supercell of 48 atoms whose images lie 9.8 Å apart. There, at one mean-value k-point, away from Γ, VASP relaxed eleven defect structures with PBEsol, and then, with r²SCAN, the best at each charge that the defect held. A relaxation stops, often at its first step in the second functional, once it is predicted to gain under 4 meV more in the first or 8 meV in the second, and that gain is counted. One that runs out of steps may have up to 50 meV left. The size correction (after Kumagai and Oba) uses a static permittivity of 16.6 to 16.9 by axis. Of three sites it is on the one that is lowest at a charge of −1, by 0.00 and 0.01 eV in PBEsol. Its other charges were started only there, and on another site its levels may differ.", "Aligned by the mean electrostatic potential, HSE06's valence-band top lies 0.42 eV below r²SCAN's, and its conduction-band bottom 0.03 eV above r²SCAN's, whose gap is 2.62 eV with the supercell's settings. Unless it is said below, a deep level stays put while those edges move, so its depth changes by that edge's shift.", "The level (+1/−1) takes more than one electron at once, but there the charge 0 lies 0.01 eV higher with its hole self-trapped (and its self-interaction taken out), so near that a negative U isn't shown.", "At a charge of −1, it has 6 S at 2.61 to 2.71 Å, where Mg had 6 S at 2.59 to 2.64 Å. At a charge of +1, it has 6 S at 2.44 to 2.83 Å, where Mg had 6 S at 2.59 to 2.64 Å, and lies 0.4 Å off the site, and 2 S atoms have moved 0.7 Å towards the defect's site, and two S have formed a bond of 2.17 Å.", "These energies put the crystal 26 meV per atom above its competing phases of other formulas, which is within the functional's error, so it is taken as level with them, which narrows the chemical potentials' range or fixes them.", "The following capture's numbers are only for information, and aren't settled, since one of its two states is never stable. At a charge of 0 the defect can capture an electron from the conduction-band bottom, which frees 2.89 eV. The atoms then move, by 2.0 amu^½ Å in mass-weighted distance, and give 0.67 eV to phonons, so the emission peaks at 2.22 eV. Of that relaxation, 0.26 eV is the correction for the cell's size, mostly for the ions' polarisation beyond it. The motion and its forces are only those within the cell. By the forces that set off that motion, the phonons' mean energy is 34 meV, and so the Huang–Rhys factor is 20. That makes the band 0.35 eV wide at half its height in the cold, and 0.47 eV at 300 K. The two states' parabolas cross 1.8 eV up, which is the classical barrier to capture without light. Any error in HSE06's gap passes into these energies. This capture is at the level (0/−1), 0.18 eV above the valence-band top and 2.89 eV below the conduction-band bottom. That isn't among the levels above, since the state at a charge of 0 misses being stable by 0.01 eV where it comes nearest. In that state the hole traps itself. 48% of its orbital is on one S, with 13% in all on two more S nearby. The first S's 4 bonds to Mg, of 2.55 to 2.62 Å, lengthen by between 0.01 and 0.31 Å, its bond to Cd, of 2.66 Å, lengthens by 0.08 Å, and its bond to Li, of 2.67 Å, lengthens by 0.23 Å.", "With the Fermi level at the valence-band top, the formation energy is 1.06 eV at a charge of 0. By these runs that charge is never stable.", "With the Fermi level less than 1.83 eV below the conduction-band bottom its energy is below zero, so it would form until it had pushed the Fermi level back.", "The level (+1/−1) lies inside r²SCAN's own valence band, and would leave the gap if it moved with that edge to HSE06's. This Li has no valence electron left to give once the defect's charge is −1, so at +1 the further holes are on the host's atoms. Only the nearest neighbours are listed, so longer bonds may be left out. HSE06 often makes so wide a gap too narrow, by a few tenths of an eV or, in the widest, by over 2 eV, so levels may lie further from one edge or both than is given, and one just inside the true gap may be missed. The edges' error also passes into the formation energies of charged states, and of those with a shallow or localised carrier."]}, "run_times": {"this_property": ["Our DFT code, r²SCAN single point (12 atoms, 36 k-points): 10 s on 4 vCPUs (AMD EPYC).", "Our DFT code, HSE06 single point with band energies (12 atoms, 36 k-points, bands at 3 k-points): 44 s on 16 vCPUs (AMD EPYC).", "Our DFT code, r²SCAN single point with band energies (12 atoms, 100 k-points, bands at 4 k-points): 17 s on 4 vCPUs (AMD EPYC).", "Our DFT code, r²SCAN DFPT Γ-point phonons, permittivity and Born charges with their ground state (12 atoms, 80 k-points, further k-points of its own for the field's response): 46 s on 16 vCPUs (AMD EPYC).", "pydefect, finite-size charge corrections, 15 runs: 2 to 3 s each on 4 vCPUs (AMD EPYC), summing to 38 s.", "Its runs, timed or not, include those on the perfect crystal, and any on an element, but not those behind its hull of competing phases."]}}